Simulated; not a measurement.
{"formula": "TeO2", "space_group": "P2_12_12_1", "property": "shifts of the vibrations at Γ with pressure", "method": {"name": "harmonic modes at Γ, from force constants by perturbation theory in r²SCAN, in cells with 2% less and more volume, with the shape and atoms relaxed", "program": "The DFT code, with our own scripts for the modes and their slopes", "known_error": "In our tests on 14 insulators without moments, half of 62 measured slopes, all under 10 cm⁻¹ per GPa, were met within 0.4, and nine in ten within 1.1."}, "notes": ["A Grüneisen parameter is −d ln ν/d ln V, and a slope is that times the frequency over the bulk modulus, both at zero pressure and 0 K.", "In our tests, two codes' Grüneisen parameters differed by up to 0.15 for lines above 170 cm⁻¹, and mostly by up to 0.4 for those from 90 to 150, and none under 90 was compared. For a line near 90 cm⁻¹ that pressure softens fast, they were −5.9 and −4.4.", "Polar modes are taken at their transverse frequencies.", "The values leave out spin–orbit coupling.", "The remaining notes are on the crystal's structure and ground state.", "The gap in r²SCAN is typically 20 to 30% too narrow, by our tests.", "With spin–orbit coupling a gap in r²SCAN is usually too narrow, so it needn't be nearer the real one than the gap without."], "structure": {"cell": {"a": 4.433, "b": 4.882, "c": 8.785}, "sites": [["Te", "4a", 0.1184, 0.0321, 0.3975], ["O", "4a", 0.1712, 0.2464, 0.2246], ["O", "4a", 0.2252, 0.3572, 0.5397]], "relaxed_in": "r²SCAN", "starting_structure": "a measured one from the Crystallography Open Database"}, "values": {"highest_mode_slope_cm-1_per_GPa": 2.1, "highest_mode_gruneisen_parameter": 0.07, "least_gruneisen_parameter_of_modes_from_50_cm-1": -0.03, "modes": [{"frequency_cm-1": 54, "symmetry": "A", "allowed_in": "Raman", "gruneisen_parameter": 0.7, "slope_cm-1_per_GPa": 1.3, "kinetic_energy_and_motion": "Te 83%, O 17%"}, {"frequency_cm-1": 82, "symmetry": "B1", "allowed_in": "Raman and infrared", "gruneisen_parameter": 1.4, "slope_cm-1_per_GPa": 4.0, "kinetic_energy_and_motion": "Te 69%, O 31%"}, {"frequency_cm-1": 87, "symmetry": "B2", "allowed_in": "Raman and infrared", "gruneisen_parameter": 2.5, "slope_cm-1_per_GPa": 8.0, "kinetic_energy_and_motion": "O 85%, Te 15%"}, {"frequency_cm-1": 108, "symmetry": "A", "allowed_in": "Raman", "gruneisen_parameter": 1.6, "slope_cm-1_per_GPa": 6.4, "kinetic_energy_and_motion": "O 62%, Te 38%"}, {"frequency_cm-1": 132, "symmetry": "B3", "allowed_in": "Raman and infrared", "gruneisen_parameter": 1.0, "slope_cm-1_per_GPa": 4.8, "kinetic_energy_and_motion": "Te 88%"}, {"frequency_cm-1": 148, "symmetry": "B1", "allowed_in": "Raman and infrared", "gruneisen_parameter": 0.1, "slope_cm-1_per_GPa": 0.7, "kinetic_energy_and_motion": "Te 80%, O 20%"}, {"frequency_cm-1": 151, "symmetry": "B3", "allowed_in": "Raman and infrared", "gruneisen_parameter": 0.5, "slope_cm-1_per_GPa": 2.9, "kinetic_energy_and_motion": "O 79%, Te 21%"}, {"frequency_cm-1": 158, "symmetry": "A", "allowed_in": "Raman", "gruneisen_parameter": 0.7, "slope_cm-1_per_GPa": 4.3, "kinetic_energy_and_motion": "Te 85%, O 15%"}, {"frequency_cm-1": 165, "symmetry": "B2", "allowed_in": "Raman and infrared", "gruneisen_parameter": 0.6, "slope_cm-1_per_GPa": 3.6, "kinetic_energy_and_motion": "Te 75%, O 25%"}, {"frequency_cm-1": 183, "symmetry": "A", "allowed_in": "Raman", "gruneisen_parameter": 0.27, "slope_cm-1_per_GPa": 1.8, "kinetic_energy_and_motion": "O 61%, Te 39%"}, {"frequency_cm-1": 187, "symmetry": "B2", "allowed_in": "Raman and infrared", "gruneisen_parameter": 0.03, "slope_cm-1_per_GPa": 0.2, "kinetic_energy_and_motion": "Te 81%, O 19%"}, {"frequency_cm-1": 212, "symmetry": "B3", "allowed_in": "Raman and infrared", "gruneisen_parameter": 0.05, "slope_cm-1_per_GPa": 0.4, "kinetic_energy_and_motion": "Te 65%, O 35%"}, {"frequency_cm-1": 213, "symmetry": "B1", "allowed_in": "Raman and infrared", "gruneisen_parameter": 0.33, "slope_cm-1_per_GPa": 2.5, "kinetic_energy_and_motion": "O 71%, Te 29%"}, {"frequency_cm-1": 215, "symmetry": "A", "allowed_in": "Raman", "gruneisen_parameter": 0.67, "slope_cm-1_per_GPa": 5.2, "kinetic_energy_and_motion": "O 76%, Te 24%"}, {"frequency_cm-1": 289, "symmetry": "B2", "allowed_in": "Raman and infrared", "gruneisen_parameter": 0.38, "slope_cm-1_per_GPa": 4.0, "kinetic_energy_and_motion": "O 87%"}, {"frequency_cm-1": 297, "symmetry": "B1", "allowed_in": "Raman and infrared", "gruneisen_parameter": 0.2, "slope_cm-1_per_GPa": 2.1, "kinetic_energy_and_motion": "O 86%"}, {"frequency_cm-1": 307, "symmetry": "B2", "allowed_in": "Raman and infrared", "gruneisen_parameter": 0.31, "slope_cm-1_per_GPa": 3.4, "kinetic_energy_and_motion": "O 85%"}, {"frequency_cm-1": 311, "symmetry": "B3", "allowed_in": "Raman and infrared", "gruneisen_parameter": 0.2, "slope_cm-1_per_GPa": 2.3, "kinetic_energy_and_motion": "O 96%"}, {"frequency_cm-1": 312, "symmetry": "A", "allowed_in": "Raman", "gruneisen_parameter": 0.33, "slope_cm-1_per_GPa": 3.8, "kinetic_energy_and_motion": "O 98%"}, {"frequency_cm-1": 313, "symmetry": "B3", "allowed_in": "Raman and infrared", "gruneisen_parameter": 0.16, "slope_cm-1_per_GPa": 1.9, "kinetic_energy_and_motion": "O 86%"}, {"frequency_cm-1": 361, "symmetry": "B1", "allowed_in": "Raman and infrared", "gruneisen_parameter": 0.29, "slope_cm-1_per_GPa": 3.8, "kinetic_energy_and_motion": "O 94%"}, {"frequency_cm-1": 415, "symmetry": "B1", "allowed_in": "Raman and infrared", "gruneisen_parameter": 0.7, "slope_cm-1_per_GPa": 10.6, "kinetic_energy_and_motion": "O 92%; stretches Te–O"}, {"frequency_cm-1": 417, "symmetry": "A", "allowed_in": "Raman", "gruneisen_parameter": 0.51, "slope_cm-1_per_GPa": 7.8, "kinetic_energy_and_motion": "O 86%"}, {"frequency_cm-1": 425, "symmetry": "B3", "allowed_in": "Raman and infrared", "gruneisen_parameter": 0.39, "slope_cm-1_per_GPa": 6.1, "kinetic_energy_and_motion": "O 85%, Te 15%"}, {"frequency_cm-1": 489, "symmetry": "B2", "allowed_in": "Raman and infrared", "gruneisen_parameter": 0.72, "slope_cm-1_per_GPa": 12.8, "kinetic_energy_and_motion": "O 94%"}, {"frequency_cm-1": 607, "symmetry": "A", "allowed_in": "Raman", "gruneisen_parameter": 0.08, "slope_cm-1_per_GPa": 1.8, "kinetic_energy_and_motion": "O 95%; stretches Te–O"}, {"frequency_cm-1": 615, "symmetry": "B3", "allowed_in": "Raman and infrared", "gruneisen_parameter": 0.09, "slope_cm-1_per_GPa": 2.0, "kinetic_energy_and_motion": "O 95%; stretches Te–O"}, {"frequency_cm-1": 652, "symmetry": "B1", "allowed_in": "Raman and infrared", "gruneisen_parameter": 0.36, "slope_cm-1_per_GPa": 8.6, "kinetic_energy_and_motion": "O 92%; stretches Te–O"}, {"frequency_cm-1": 672, "symmetry": "A", "allowed_in": "Raman", "gruneisen_parameter": 0.16, "slope_cm-1_per_GPa": 4.0, "kinetic_energy_and_motion": "O 90%; stretches Te–O"}, {"frequency_cm-1": 684, "symmetry": "B2", "allowed_in": "Raman and infrared", "gruneisen_parameter": 0.28, "slope_cm-1_per_GPa": 6.9, "kinetic_energy_and_motion": "O 90%; stretches Te–O"}, {"frequency_cm-1": 740, "symmetry": "B2", "allowed_in": "Raman and infrared", "gruneisen_parameter": 0.04, "slope_cm-1_per_GPa": 1.0, "kinetic_energy_and_motion": "O 94%; stretches Te–O"}, {"frequency_cm-1": 786, "symmetry": "B1", "allowed_in": "Raman and infrared", "gruneisen_parameter": -0.03, "slope_cm-1_per_GPa": -1.0, "kinetic_energy_and_motion": "O 94%; stretches Te–O"}, {"frequency_cm-1": 812, "symmetry": "B3", "allowed_in": "Raman and infrared", "gruneisen_parameter": 0.07, "slope_cm-1_per_GPa": 2.1, "kinetic_energy_and_motion": "O 91%; stretches Te–O"}], "bulk_modulus_GPa": 28, "percent_change_of_axes_for_1_percent_of_volume": {"a": 0.39, "b": 0.29, "c": 0.32}}, "measured": ["Measured on TeO2 (P41212): bulk modulus 46 GPa.", "Measured on TeO2 (tetragonal, P41212): bulk modulus 44.92 GPa (293 K, adiabatic, Hill average from single-crystal constants, ultrasonic pulse)."], "ground_state": {"method": "r²SCAN", "program": "dft", "energy_above_hull_meV_per_atom": 0, "magnetic_order": "none"}, "notes_on_the_results": {"notes": ["A separate calculation of its harmonic spectrum, by frozen waves, found no imaginary mode at its own wavevectors."]}, "run_times": {"this_property": ["r²SCAN relaxation in a fixed cell, 6 runs (12 atoms, 216 k-points): from 14 s (2 steps) to 25 s (6 steps) on 16 vCPUs (AMD EPYC), summing to 1.9 min.", "r²SCAN DFPT Γ-point phonons with their ground state, 3 runs (12 atoms, 48 k-points): 22 to 24 s each on 16 vCPUs (AMD EPYC), summing to 69 s.", "Together these used 50 vCPU-minutes."]}}